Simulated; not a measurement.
{"formula": "PdAl", "space_group": "P2_13", "property": "core-level shift in X-ray photoemission", "of": {"line": "Pd 3d", "reference": "palladium, in space group 225"}, "method": {"name": "r²SCAN without spin–orbit coupling, with a core electron lifted to the Fermi level on one atom in a supercell of 32 atoms, and the valence electrons relaxed (ΔSCF). Our own script subtracts the reference crystal's result", "program": "VASP 6.6.1", "known_error": "In our tests on 43 lines of metals it missed the measured shifts by 0.3 eV on average, and Pd's and Pt's in intermetallics were about 0.6 too high."}, "notes": ["A positive shift is a higher binding energy than the reference's. The initial-state part is from the level's depth in the ground state, and the screening part is positive where the hole is screened less well than in the reference. Satellites, vibrations and surfaces are left out.", "The level's depth is from the crystal's own cell, and the screening part from two runs of the supercell with the same settings, with the hole and without. There the hole's atom is a species of its own, and the others may have softer PAW files.", "The reference was calculated at its measured structure."], "structure": {"cell": {"a": 4.865}, "sites": [["Pd", "4a", 0.1022, 0.1022, 0.1022], ["Al", "4a", 0.4055, 0.4055, 0.4055]], "relaxed_in": "r²SCAN", "starting_structure": "a calculated one from the Materials Project"}, "values": {"binding_energy_from_the_fermi_level_eV": 336.91, "binding_energy_shift_eV": 1.83, "initial_state_part_eV": 1.08, "screening_part_eV": 0.75, "counted_from": "the Fermi level", "reference_counted_from": "the Fermi level"}, "ground_state": {"method": "r²SCAN", "program": "our DFT code", "energy_above_hull_meV_per_atom": 0, "magnetic_order": "none"}, "run_times": {"this_property": ["VASP, r²SCAN ground state with its core levels, 2 runs: 15 s (1 atom, 24×24×24 k-mesh) and 37 s (8 atoms, 686 k-points) on 16 vCPUs (AMD EPYC).", "VASP, r²SCAN ΔSCF core-level binding energy from a ground state and a core-hole run, 2 runs (4×4×4 k-mesh): 4.9 min (27 atoms) and 5.2 min (32 atoms) on 16 vCPUs.", "Together these used 2.9 vCPU-hours.", "Its runs, timed or not, include those on its reference."]}}